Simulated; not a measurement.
{"what": "the Si 2p and O 1s XPS lines at a defect", "defect": "a vacancy of O", "place": "0.1 Å into the amorphous SiO₂ from interface 1, the upper (001) face of Si under SiO₂", "stack": "HfO₂/SiO₂ on Si(001)", "series": ["XPS lines: the vacancy at site 99 in a stack of HfO₂/SiO₂ on Si(001), and in stacks of the same bonding, by the channel's share of Ge", "XPS lines: the vacancy at site 99 in a stack of HfO₂/SiO₂ on Si(001), and in stacks of the same bonding, by the high-κ layer's share of Zr"], "model": "The clean cell has 289 atoms and is 10.9 × 10.9 Å in the plane. It repeats 16 Å of Si, 6 Å of amorphous SiO₂, 10 Å of amorphous HfO₂ and 6 Å of amorphous SiO₂, with no vacuum. The cell is a periodic stack of 16 Å of Si(001), at its own r²SCAN lattice in the plane, and 10 Å of amorphous HfO₂, of about 9.5 g/cm³, with 6 Å of amorphous SiO₂ between them on each side. The channel's two faces have 24 Si–O and 4 Si–H bonds, and 2 Si–Si between their own atoms. The film has just enough oxygen to close every shell. The learned potentials NEP89 and PET-MAD melted the film and cooled it over about 160 ps, with restraints that kept the faces' chosen bonds, the layers and a small dipole, and kept it from crystallising. It was chosen from several such quenches for a clean gap and a weak field in the channel, in r²SCAN. r²SCAN made and undid 24 defects in it, to let it settle, and relaxed its atoms and its period. A real interface has many local structures, and this is only one model.", "method": "XPS binding energies by ΔSCF in VASP 6.6.1, with plane waves to 420 eV and PAW potentials, in the screened hybrid HSE06, the meta-GGA r²SCAN and the GGA PBEsol, each self-consistent. A binding energy is the total energy with one core electron taken from one atom, less the ground state's, with the atoms held. The valence electrons relax about the hole. The hole is spherical and has no spin, and the other core electrons are frozen, so there are no multiplets, spin–orbit splittings, satellites or widths. The structures were relaxed beforehand in our DFT code's HSE06. The runs have the one k-point (¼, ¼, ¼). The electron leaves the cell, and the hole's periodic images are removed by this study's own solution of Komsa and Pasquarello's model, with the layers' calculated optical permittivities. That leaves a lone hole at its nearest interface, with the thick layer on each side going on for ever, and with any layer of under 8.5 Å between them as it is. No layer has free carriers. The defect has the lowest form that a search found near its site, from starts that were built by rule or proposed by learned potentials. It's named as it was built, and its bonds show what it became. Only a few of the added and near atoms have a hole. Most near ones were picked for a bond to an added atom or for the largest change of their potential in our DFT code, so they aren't typical. Each charge has the spin that a search for lower electronic states found in our DFT code, and keeps it with the hole. Of the charges that stayed at the defect, those given are up to three that HSE06 has lowest as the Fermi level crosses the gap of Si, with the one at its top, and the neutral one of a bare O vacancy. None under −4 was tried, and those over +4 only for some impurities and added protons. The defect's own images are removed by that model too, with static permittivities, and its cell is lined up with the clean stack at the far atoms. The PAW files are H, Hf_sv_GW, O and Si_GW. VASP's warning from BRMIX comes once, as a charged cell's run starts from neutral atoms' densities, and is harmless there. Where mixing didn't settle, a run went on by direct minimisation, and any error from FEXCP is that first try's.", "known_errors": "Against measurements, this study's HSE06 values (r²SCAN's at metals) were off on average by 0.32 eV (28.4%) in 55 shifts of atoms at interfaces or defects (with the right sign in 50 of the 51 of 0.3 eV or more), 0.33 eV (12.1%) in 16 shifts between layers (with the right sign in 16 of the 16 of 0.3 eV or more) and 0.42 eV (42% of a typical shift of 1 eV) in 38 lines counted from another element's or from a metal's Fermi level. Our marks are 25% with nine right signs in ten for each of the first two groups, and 0.5 eV for the third. By those, the first misses. Without GeO₂'s values, whose miss led us to change Ge's PAW file, the first group was 0.29 eV (26.6%) off, and the first misses. 49 more measured values have no calculated one. A measured peak's assignment to a bonding is itself often inferred, and some were measured on another shell, as Ga's and Ge's 3d. Of the shifts in the first two groups, Si's 36 were 0.20 eV (10.8%) off; O's 12 were 0.50 eV (32.1%) off. As a test of the frozen core, HSE06's shifts between gas molecules were set against all-electron ΔSCF in PySCF: Si 2p was, on average over 5 shifts, 0.26 eV (12%) too large; O 1s was, on average over 15 shifts, 0.02 eV (1%) off. In r²SCAN, a cell of twice the area moved six shifts in three clean stacks by up to 0.04 eV (4% of a shift of 1 eV), and a 4 × 4 mesh of k-points by up to 0.01. A shift between two layers includes this model's interface dipole. Its error can only be judged from the band offsets, which have the functional's own error too. In our DFT code's HSE06 its barrier for holes from Si into amorphous SiO₂, as a mean over its interfaces, is 0.61 eV (14%) under the median of 4 laboratories' measurements. In our DFT code's HSE06 its barrier for holes from amorphous HfO₂ into amorphous SiO₂, as a mean over its interfaces, is 0.54 eV (53%) under the median of 2 laboratories' measurements. Over this study's defects the size checks average 0.02, 0.03 and 0.07 eV at charges 0, ±1 and ±2 (about 9, 3 and 6% of the initial-state changes), though far-reaching forms have none. At ±3 and ±4, where few have one, the correction for the defect's images averages 0.4 eV (25%). No higher charge has one, so those are the least sure. ", "notes": ["A hole and its periodic images can pull an empty level under the filled ones, and the lowest state then has electrons in that level, which sudden photoemission need not put there. Where that happened or was likely, or the run didn't settle, the value is instead that of the state which direct minimisation reaches from the ground state's orbitals, with no empty bands, of which VASP warns. That is so in PBEsol for O212 in the clean stack and O142 in the clean stack, and in r²SCAN and PBEsol for O247 in the clean stack."], "conventions": "A shift is positive where the binding energy is higher, and counts from a layer's mean line in the clean stack: Si 2p from that of the Si and O 1s from that of the amorphous SiO₂ between interfaces 1 and 2. A mean line is that of the layer's regular inner atoms, with their mean initial state and the mean screening of up to three of them. A shift's initial-state part is that of the core's Kohn–Sham level in the ground state, and its final-state part is the rest, which comes from how the hole is screened. Each binding energy is calculated as a difference from the same line in a gas, and put on an absolute scale by the measured Si 2p at 107.3 eV in SiH₄ (as given in Ozaki, arXiv:1607.05544, 2016) and O 1s at 539.9 eV in H₂O (as given in Huang, J. Chem. Theory Comput., 20, 7990, 2024). A shift uses no measured value. The valence edge of Si is its bulk's, at the layer's middle in the clean stack, in each functional's own bands, and a crystal's includes spin–orbit coupling. Its distance from this cell's last filled level is our DFT code's, with r²SCAN's for PBEsol. A measurement from the Fermi level is higher by that level's height over the edge. An IAO charge is an atom's charge in our DFT code's intrinsic atomic orbitals, in HSE06, without the hole. Atoms keep their numbers in the clean stack. A depth counts from the plane that divides two layers, which an interface's own atoms can lie on either side of. Interface 1 is the upper (001) face of Si under SiO₂. Interface 2 is the first interface of SiO₂ with HfO₂. Interface 3 is the second interface of SiO₂ with HfO₂. Interface 4 is the lower (001) face of Si under SiO₂. Added atoms follow the last. A change is an atom's binding energy with the defect, less its own in the clean stack. Places in Å count from the defect's centre, with z across the layers. A size check is what a cell of twice the area, relaxed again, would add to a line's initial-state part, going by the potential at that atom in our DFT code's HSE06. The values don't include it.", "mean_lines_of_the_clean_stack": [{"line": "Si 2p", "layer": "Si", "inner_atoms": 64, "of_which_a_hole_counts_in_the_mean": 1, "shift_eV": "the zero", "Si 2p binding energy from the valence edge of Si, eV": {"HSE06": 99.13, "r²SCAN": 99.28, "PBEsol": 99.59}, "standard_deviation_of_their_initial_state_shifts_in_PBEsol_eV": 0.07, "slope_of_the_layer's_initial_state_shifts_along_z_in_PBEsol_eV_per_nm": 0.03, "part of the line that is screening by the other layers, in the continuum model, eV": 0.02}, {"line": "Si 2p", "layer": "amorphous SiO₂ between interfaces 1 and 2", "inner_atoms": 9, "of_which_a_hole_counts_in_the_mean": 3, "shift_eV": {"HSE06": 3.74, "r²SCAN": 3.83, "PBEsol": 3.45}, "Si 2p binding energy from the valence edge of Si, eV": {"HSE06": 102.87, "r²SCAN": 103.11, "PBEsol": 103.04}, "standard_deviation_of_their_initial_state_shifts_in_PBEsol_eV": 0.21, "slope_of_the_layer's_initial_state_shifts_along_z_in_PBEsol_eV_per_nm": -0.34, "part of the line that is screening by the other layers, in the continuum model, eV": -0.54}, {"line": "O 1s", "layer": "amorphous SiO₂ between interfaces 1 and 2", "inner_atoms": 14, "of_which_a_hole_counts_in_the_mean": 3, "shift_eV": "the zero", "O 1s binding energy from the valence edge of Si, eV": {"HSE06": 531.96, "r²SCAN": 532.28, "PBEsol": 532.44}, "standard_deviation_of_their_initial_state_shifts_in_PBEsol_eV": 0.16, "slope_of_the_layer's_initial_state_shifts_along_z_in_PBEsol_eV_per_nm": -0.34, "part of the line that is screening by the other layers, in the continuum model, eV": -0.54}, {"line": "O 1s", "layer": "amorphous HfO₂", "inner_atoms": 27, "of_which_a_hole_counts_in_the_mean": 3, "shift_eV": {"HSE06": -1.33, "r²SCAN": -1.4, "PBEsol": -1.32}, "O 1s binding energy from the valence edge of Si, eV": {"HSE06": 530.63, "r²SCAN": 530.88, "PBEsol": 531.12}, "standard_deviation_of_their_initial_state_shifts_in_PBEsol_eV": 0.23, "slope_of_the_layer's_initial_state_shifts_along_z_in_PBEsol_eV_per_nm": 0.02, "part of the line that is screening by the other layers, in the continuum model, eV": 0.01}, {"line": "Si 2p", "layer": "amorphous SiO₂ between interfaces 3 and 4", "inner_atoms": 8, "of_which_a_hole_counts_in_the_mean": 3, "shift_eV": {"HSE06": 3.92, "r²SCAN": 4.01, "PBEsol": 3.61}, "Si 2p binding energy from the valence edge of Si, eV": {"HSE06": 103.06, "r²SCAN": 103.29, "PBEsol": 103.2}, "standard_deviation_of_their_initial_state_shifts_in_PBEsol_eV": 0.54, "slope_of_the_layer's_initial_state_shifts_along_z_in_PBEsol_eV_per_nm": -0.11, "part of the line that is screening by the other layers, in the continuum model, eV": -0.56}, {"line": "O 1s", "layer": "amorphous SiO₂ between interfaces 3 and 4", "inner_atoms": 16, "of_which_a_hole_counts_in_the_mean": 3, "shift_eV": {"HSE06": 0.06, "r²SCAN": 0.05, "PBEsol": 0.03}, "O 1s binding energy from the valence edge of Si, eV": {"HSE06": 532.02, "r²SCAN": 532.33, "PBEsol": 532.47}, "standard_deviation_of_their_initial_state_shifts_in_PBEsol_eV": 0.33, "slope_of_the_layer's_initial_state_shifts_along_z_in_PBEsol_eV_per_nm": -0.11, "part of the line that is screening by the other layers, in the continuum model, eV": -0.53}], "the_same_atoms_in_the_clean_stack": [{"atom": "Si96", "place": "0.2 Å into the Si from interface 1", "bonds_angstrom": {"O99": 1.627, "O107": 1.651, "Si88": 2.373, "Si87": 2.431}, "iao_charge": 1.08, "Si 2p shift, eV": {"HSE06": 2.02, "r²SCAN": 2.05, "PBEsol": 1.82}, "parts_of_PBEsol's_shift_eV": {"initial_state": 1.19, "final_state": 0.63}}, {"atom": "Si95", "place": "0.4 Å into the Si from interface 1", "bonds_angstrom": {"O106": 1.628, "O99": 1.63, "Si84": 2.341, "Si85": 2.388}, "iao_charge": 1.08, "Si 2p shift, eV": {"HSE06": 1.8, "r²SCAN": 1.83, "PBEsol": 1.63}, "parts_of_PBEsol's_shift_eV": {"initial_state": 0.94, "final_state": 0.69}}, {"atom": "O106", "place": "1.0 Å into the amorphous SiO₂ from interface 1", "bonds_angstrom": {"Si160": 1.606, "Si95": 1.628}, "bond_angles_degrees": [144], "iao_charge": -0.9, "O 1s shift, eV": {"HSE06": -0.52, "r²SCAN": -0.53, "PBEsol": -0.5}, "parts_of_PBEsol's_shift_eV": {"initial_state": -0.08, "final_state": -0.42}}], "with_the_defect": [{"charge": "0", "net_spin_moment_mu_B": 0, "Fermi levels at which our DFT code's HSE06 has it lowest of the charges that stayed at the defect, in eV over the valence edge of Si where that layer comes nearest, in a gap of 1.13 eV": [0.0, 1.13], "place": "0.1 Å into the amorphous SiO₂ from interface 1", "new_bonds_angstrom": {"Si95–Si96": 2.49}, "atoms_with_a_hole": [{"atom": "Si96", "which": "1.3 Å from the defect's centre", "place": "0.3 Å into the Si from interface 1", "bonds_angstrom": {"O107": 1.678, "Si88": 2.386, "Si87": 2.438, "Si95": 2.489}, "iao_charge": 0.56, "Si 2p shift, eV": {"HSE06": 1.37, "r²SCAN": 1.36, "PBEsol": 1.22}, "parts_of_PBEsol's_shift_eV": {"initial_state": 1.0, "final_state": 0.22}, "change_eV": {"HSE06": -0.65, "r²SCAN": -0.69, "PBEsol": -0.6}, "parts_of_PBEsol's_change_eV": {"initial_state": -0.2, "final_state": -0.4}, "size_check_eV": -0.01}, {"atom": "Si95", "which": "1.3 Å from the defect's centre", "place": "0.4 Å into the Si from interface 1", "bonds_angstrom": {"O106": 1.649, "Si84": 2.371, "Si85": 2.403, "Si96": 2.489}, "iao_charge": 0.56, "Si 2p shift, eV": {"HSE06": 1.19, "r²SCAN": 1.19, "PBEsol": 1.07}, "parts_of_PBEsol's_shift_eV": {"initial_state": 0.79, "final_state": 0.28}, "change_eV": {"HSE06": -0.6, "r²SCAN": -0.64, "PBEsol": -0.56}, "parts_of_PBEsol's_change_eV": {"initial_state": -0.15, "final_state": -0.41}, "size_check_eV": -0.01}, {"atom": "O106", "which": "2.2 Å from the defect's centre", "place": "1.1 Å into the amorphous SiO₂ from interface 1", "bonds_angstrom": {"Si160": 1.609, "Si95": 1.649}, "bond_angles_degrees": [148], "iao_charge": -0.9, "O 1s shift, eV": {"HSE06": -0.59, "r²SCAN": -0.6, "PBEsol": -0.59}, "parts_of_PBEsol's_shift_eV": {"initial_state": 0.03, "final_state": -0.62}, "change_eV": {"HSE06": -0.07, "r²SCAN": -0.08, "PBEsol": -0.08}, "parts_of_PBEsol's_change_eV": {"initial_state": 0.11, "final_state": -0.19}, "size_check_eV": 0.0}], "near_atoms_angstrom": {"Si96": [0.92, 0.86, -0.32], "Si95": [-0.96, -0.76, -0.45], "O106": [-1.63, -1.09, 1.02], "O107": [1.56, 1.07, 1.21], "Si85": [-0.03, -2.58, -1.72], "Si87": [-0.11, 2.66, -1.6], "Si88": [2.58, 0.04, -1.83], "Si84": [-2.76, 0.17, -1.68], "Si160": [-1.63, -2.02, 2.33], "Si175": [2.61, 0.69, 2.41], "Si80": [1.27, -1.32, -3.23], "Si79": [-1.42, 1.43, -3.16], "O220": [-0.52, -3.16, 2.1], "O129": [2.99, -0.87, 2.26], "O97": [2.78, -2.69, -0.09], "O169": [-1.06, -1.18, 3.59], "Si93": [-2.0, 3.63, -0.53]}, "PBEsol's initial-state changes of the near atoms' lines, with no hole, eV": {"Si96 2p": -0.2, "Si95 2p": -0.15, "O106 1s": 0.11, "O107 1s": 0.11, "Si85 2p": 0.08, "Si87 2p": 0.07, "Si88 2p": 0.08, "Si84 2p": 0.13, "Si160 2p": 0.04, "Si175 2p": 0.08, "Si80 2p": -0.06, "Si79 2p": -0.04, "O220 1s": 0.01, "O129 1s": -0.03, "O97 1s": 0.0, "O169 1s": -0.05, "Si93 2p": 0.01}}], "agreement_of_the_functionals_on_the_changes": {"margin": 0.1, "all methods": {"on_each_atom's_sign": {"agree": 2, "disagree": 0, "too_close_to_tell": 1}, "on_each_pair's_order": {"agree": 2, "disagree": 0, "too_close_to_tell": 1}}, "r²SCAN against HSE06": {"on_each_atom's_sign": {"agree": 2, "disagree": 0, "too_close_to_tell": 1}, "on_each_pair's_order": {"agree": 2, "disagree": 0, "too_close_to_tell": 1}, "mean_difference": -0.03, "mean_absolute_difference_as_percent_of_the_mean_size": 6.8, "mean_absolute_difference_in_changes_between_atoms_as_percent_of_their_mean_size": 5.2}, "PBEsol against HSE06": {"on_each_atom's_sign": {"agree": 2, "disagree": 0, "too_close_to_tell": 1}, "on_each_pair's_order": {"agree": 2, "disagree": 0, "too_close_to_tell": 1}, "mean_difference": 0.0267, "mean_absolute_difference_as_percent_of_the_mean_size": 7.6, "mean_absolute_difference_in_changes_between_atoms_as_percent_of_their_mean_size": 10.3}}, "median minutes for one hole on 32 CPUs, with each functional starting from the last one's orbitals": {"PBEsol": 8.7, "r²SCAN": 9.6, "HSE06": 67.4}, "run_times": ["single points of the ground state in VASP, in PBEsol, then r²SCAN, then HSE06, 2 runs (288 to 289 atoms): 4,822 to 5,297 s each on 32 vCPUs (AMD EPYC).", "single points with a core hole in VASP, in PBEsol, then r²SCAN, then HSE06, 22 runs (288 to 289 atoms): 3,129 to 15,198 s each on 32 vCPUs (AMD EPYC, Intel Xeon).", "single points with a core hole and no empty bands in VASP, from PBEsol's ground state, in PBEsol, 2 runs (289 atoms): 445 to 463 s each on 32 vCPUs (AMD EPYC).", "single points with a core hole and no empty bands in VASP, from PBEsol's ground state, in PBEsol, then r²SCAN (289 atoms): 1,082 s on 32 vCPUs (AMD EPYC)."]}